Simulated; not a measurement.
{"step": "O–H → H on another O, sought towards the channel's middle, in a cell of charge +1", "site": "one of the stack's own O atoms", "place": "0.7 Å into the amorphous HfO₂ from interface 2, amorphous In₂O₃ over amorphous HfO₂", "stack": "amorphous HfO₂ on amorphous In₂O₃", "series": ["a proton's hop in amorphous HfO₂, towards the channel's middle, in a stack of amorphous HfO₂ on amorphous In₂O₃, by its depth at interface 2, amorphous In₂O₃ over amorphous HfO₂"], "model": "The clean cell has 250 atoms and is 11.0 × 11.0 Å in the plane. It repeats 14 Å of amorphous In₂O₃ and 12 Å of amorphous HfO₂, with no vacuum. The periodic stack has 14 Å of amorphous In₂O₃ and 12 Å of amorphous HfO₂, with two abrupt interfaces and no hydrogen. Both glasses were melted and quenched together, with walls to keep their cations from mixing, on the learned potential NEP89, and then annealed on the learned potential PET-MAD, while a restraint kept the layers from polarising along the normal. This one was chosen from 8 that r²SCAN relaxed, by their energies, gaps, built-in fields and odd coordinations. r²SCAN aged it by keeping whichever of 420 local disturbances lowered it without ordering the glass further, and relaxed its atoms and its period at a fixed area. It is one model of many possible local structures.", "method": "Plane-wave PAW DFT in our DFT code, with waves that fade out about a cutoff of 510 eV and end at 561, the one k-point (¼, ¼, ¼) and 0.01 eV of Gaussian smearing. A model of springs sketched routes for this step, with its possible partners and the sides from which they meet. A learned potential followed those, and proposed 2 routes. The meta-GGA r²SCAN took a single point at each one's top, and relaxed the ends of each, with all atoms free in a fixed lattice. It ran a climbing-image nudged elastic band of five inner images on 2 of them, and the one with about the lowest top is given, with a preference for the named bonds and for low ends. The screened hybrid HSE06 then relaxed that route's ends and band again. The values in the double range-separated hybrid HISS are single points on HSE06's structures. A charge's periodic images are removed by this study's own solution of Komsa and Pasquarello's model for layered dielectrics. A band edge is the bulk's in the same functional, lined up by the potential in its layer. Every functional's start, top and end were solved with a search for lower electronic states. This is one step at one site of one model, and another mechanism can be lower. The energies have no vibrations, tunnelling or temperature.", "known_errors": "Against 10 measured activation energies of H₂'s reaction with dangling bonds and of the H's loss, with zero-point terms, HSE06 was 0.35 eV off on average (16% of their size). That missed our marks, but beat predicting no change between like cases. The others' mean misses were: HISS 0.36 eV (17%), r²SCAN 0.39 eV (18%). At the Si and Ge of a channel, its barriers counted from H₂ in the gas were on average 0.33 eV too low (21%), and its energies to free an H atom 0.48 eV too high (18%). Some of the measured barriers count from H₂ dissolved in the oxide, which could move that first error by 0.1 eV (6%) either way. Those are all in Si, SiGe, SiC or SiO₂, and no other material's, passivant's or step's energy was checked. In 162 cases drawn at random, a wider search from another seed found a top over 0.1 eV lower in r²SCAN for 11, by up to 1.05 eV (65% of its barrier). In 124 cases, VASP's r²SCAN barrier on the same structures differed by 0.01 eV on average (0.9%).", "notes": ["The two paths differ in whether In2–O79 and In2–O216 change, so some of the functionals' spread may come from that."], "conventions": "The reaction energy is the end's less the start's. Each is this route's own local minimum, with the reactants or the products side by side, and their lowest form can lie well under it. Atoms keep their numbers in the clean stack, but for added ones and the site's own H, which follow those, and z runs across the layers. Each near atom is given in one periodic image, so a bond may cross the cell's edge. An IAO charge is an atom's charge in our DFT code's intrinsic atomic orbitals. This thin cell's gap is wider than the bulk's, so it can hold a carrier on atoms that it would leave in a thick layer.", "bonds_in_HSE06": {"broken": ["In2–O79", "In37–O53", "In40–O176", "O192–H251"], "formed": ["In2–O216", "In40–O179", "In40–O192", "O53–H251", "Hf157–O181"]}, "barrier_eV": {"HSE06": 0.82, "HISS": 0.84, "r²SCAN": 0.82}, "reverse_barrier_eV": {"HSE06": 1.08, "HISS": 1.16, "r²SCAN": 1.05}, "reaction_energy_eV": {"HSE06": -0.26, "HISS": -0.33, "r²SCAN": -0.23}, "agreement_of_the_functionals": {"spread_of_the_barrier": "0.02 eV, or 2% of HSE06's barrier", "all_give_the_reaction_energy_one_sign": true}, "paths": {"HSE06": {"distance_along_it_angstrom": [0.0, 0.68, 1.24, 1.91, 2.64, 3.49, 4.21], "uncorrected_energy_eV": [0.0, 0.06, 0.26, 0.63, 0.81, -0.15, -0.27], "lengths_angstrom": {"In2–O79": [2.33, 2.53, 2.81, 2.86, 2.93, 2.93, 2.93], "In2–O216": [2.99, 2.69, 2.48, 2.45, 2.42, 2.42, 2.42], "In37–O53": [2.24, 2.3, 2.57, 3.0, 3.45, 3.41, 3.38], "In40–O176": [2.23, 2.24, 2.32, 2.6, 2.86, 2.92, 2.94], "In40–O179": [2.6, 2.6, 2.56, 2.4, 2.28, 2.25, 2.23], "In40–O192": [2.73, 2.69, 2.6, 2.41, 2.26, 2.29, 2.3], "O53–H251": [3.3, 3.21, 2.83, 2.09, 1.33, 0.97, 0.97], "Hf157–O181": [3.01, 2.68, 2.61, 2.57, 2.55, 2.44, 2.35], "O192–H251": [1.01, 1.02, 1.0, 0.98, 1.15, 2.13, 2.48]}}, "r²SCAN": {"distance_along_it_angstrom": [0.0, 0.8, 1.65, 2.41, 2.91, 3.49, 4.03], "uncorrected_energy_eV": [0.0, 0.11, 0.61, 0.83, 0.18, -0.18, -0.23], "lengths_angstrom": {"In37–O53": [2.24, 2.37, 2.93, 3.44, 3.48, 3.35, 3.33], "In40–O176": [2.25, 2.29, 2.54, 2.82, 2.86, 2.89, 2.91], "In40–O179": [2.56, 2.56, 2.41, 2.29, 2.27, 2.26, 2.24], "In40–O192": [2.75, 2.66, 2.44, 2.27, 2.28, 2.29, 2.29], "O53–H251": [3.33, 3.07, 2.16, 1.35, 0.99, 0.97, 0.98], "Hf157–O181": [2.97, 2.62, 2.58, 2.52, 2.5, 2.4, 2.35], "O192–H251": [1.02, 1.01, 0.98, 1.15, 1.76, 2.31, 2.5]}}}, "hydrogen's_vibrations_in_r²SCAN": {"moving_atoms_with_all_others_held": ["H251"], "harmonic_modes_per_cm": {"start": [928, 1225, 2554], "top": ["631i", 1454, 1523], "end": [837, 1052, 3424]}, "zero_point_energy_to_add_eV": {"barrier": {"H": -0.107, "D": -0.076}, "reverse_barrier": {"H": -0.145, "D": -0.102}, "reaction_energy": {"H": 0.038, "D": 0.027}}}, "rates": {"about": "Estimates as (kT/h) exp(−barrier/kT), with any zero-point term above, and with no entropy or tunnelling. They are for atoms that already lie as at that end, so the supply of a reactant isn't in them. A barrier under 0.15 eV has none, nor has a path with no top between its ends, or an end that is held or that lies over a dip. The isotope ratio is from the harmonic partition functions of the modes above. An error of 0.1 eV is a factor of 18 at 125 °C, and of 6 at 400 °C.", "forward at 125 °C": {"log10_per_second": {"HSE06": 3.9, "HISS": 3.6, "r²SCAN": 3.9}, "spread_in_decades": 0.3, "rate_over_that_with_D_for_every_moving_H": 2.7}, "forward at 400 °C": {"log10_per_second": {"HSE06": 7.8, "HISS": 7.7, "r²SCAN": 7.8}, "spread_in_decades": 0.1, "rate_over_that_with_D_for_every_moving_H": 1.9}, "reverse at 125 °C": {"log10_per_second": {"HSE06": 1.1, "HISS": 0.1, "r²SCAN": 1.5}, "spread_in_decades": 1.4, "rate_over_that_with_D_for_every_moving_H": 3.8}, "reverse at 400 °C": {"log10_per_second": {"HSE06": 6.1, "HISS": 5.5, "r²SCAN": 6.4}, "spread_in_decades": 0.9, "rate_over_that_with_D_for_every_moving_H": 2.4}}, "electrons_in_HSE06": {"gap of amorphous In₂O₃, eV": 2.04, "start": {"iao_charges": {"H251": 0.35, "O53": -0.81, "O192": -0.79}}, "top": {"iao_charges": {"H251": 0.35, "O53": -0.81, "O192": -0.8}}, "end": {"iao_charges": {"H251": 0.37, "O53": -0.73, "O192": -0.82}}}, "ends_in_HSE06": {"start": [{"atom": "H251", "bonds_angstrom": {"O192": 1.011}}, {"atom": "O53", "bonds_angstrom": {"In14": 2.085, "In25": 2.101, "In9": 2.182, "In37": 2.239}, "bond_angles_degrees": [98.0, 103.5, 106.8, 108.5, 110.3, 126.1]}, {"atom": "O192", "bonds_angstrom": {"H251": 1.011, "Hf151": 2.14, "In25": 2.244, "Hf159": 2.476}, "bond_angles_degrees": [91.3, 98.4, 100.4, 100.7, 113.5, 145.3]}], "end": [{"atom": "H251", "bonds_angstrom": {"O53": 0.973}}, {"atom": "O53", "bonds_angstrom": {"H251": 0.973, "In14": 2.112, "In25": 2.201, "In9": 2.254}, "bond_angles_degrees": [93.2, 98.1, 102.7, 105.4, 108.8, 140.3]}, {"atom": "O192", "bonds_angstrom": {"Hf151": 2.115, "Hf159": 2.168, "In25": 2.174, "In40": 2.3}, "bond_angles_degrees": [95.6, 99.0, 101.1, 107.5, 108.1, 137.4]}]}, "near_atoms_in_HSE06_angstrom": {"start": {"H251": [-0.41, 0.22, -0.98], "O192": [-0.16, -0.76, -1.02], "O53": [0.37, -0.06, 2.22], "In25": [-0.02, -1.73, 1.0], "O179": [-0.84, 1.67, -1.02], "In40": [-2.77, -0.02, -0.65], "Hf151": [1.91, -0.54, -1.5], "O77": [2.04, -1.37, 0.4], "O63": [-1.96, -0.83, 1.2], "O215": [2.21, 1.32, -0.45], "In14": [2.2, 0.76, 1.65], "In9": [-1.55, 0.99, 2.27], "O211": [-0.2, 2.55, 1.68], "Hf138": [-0.29, 3.4, -0.12], "O221": [-2.49, -1.81, -1.75], "O94": [-3.1, 1.58, 0.68], "O182": [0.04, -3.56, -0.15], "Hf159": [-0.64, -2.94, -2.09], "O181": [1.22, -2.08, -2.76], "Hf148": [-1.32, 2.13, -2.94], "O54": [2.47, -0.03, 3.72], "O71": [-1.4, -0.1, 4.24], "O216": [2.53, 2.67, 2.5], "In37": [0.57, -1.13, 4.17], "O176": [-4.53, -1.14, 0.13], "Hf157": [-0.21, -1.34, -5.3], "In2": [2.51, 1.45, 5.23], "O79": [3.87, 0.97, 7.07]}, "top, those over 0.1 Å from the start": {"H251": [0.0, 0.0, 0.0], "O192": [-0.21, -0.65, -0.92], "O53": [0.23, 0.25, 1.29], "In25": [-0.01, -1.84, 1.04], "O179": [-0.91, 1.85, -1.02], "In40": [-2.33, 0.09, -0.71], "Hf151": [1.82, -0.49, -1.58], "O77": [2.0, -1.48, 0.24], "O63": [-2.01, -0.93, 1.27], "In14": [2.2, 0.81, 1.53], "O211": [-0.39, 2.71, 1.79], "O181": [1.05, -1.91, -2.96], "O54": [2.18, -0.14, 3.46], "O71": [-1.2, -0.1, 4.12], "O216": [2.39, 2.59, 2.7], "In37": [0.6, -1.3, 4.35], "O176": [-4.68, -1.29, 0.17], "Hf157": [-0.13, -1.39, -5.15], "In2": [2.35, 1.52, 4.87], "O79": [4.04, 0.91, 7.19]}, "end, those over 0.1 Å from the start": {"H251": [0.09, 0.81, 0.52], "O192": [-0.25, -1.03, -1.11], "O53": [0.26, 0.38, 1.38], "In40": [-2.24, 0.06, -0.74], "Hf151": [1.75, -0.5, -1.59], "O77": [2.0, -1.36, 0.29], "In14": [2.33, 0.79, 1.51], "In9": [-1.71, 1.06, 2.26], "O211": [-0.5, 2.76, 1.71], "Hf138": [-0.39, 3.53, -0.16], "O221": [-2.57, -1.75, -1.76], "O181": [1.07, -1.92, -3.13], "O54": [2.2, -0.15, 3.44], "O71": [-1.22, -0.06, 4.09], "O216": [2.39, 2.6, 2.67], "In37": [0.58, -1.27, 4.31], "O176": [-4.69, -1.3, 0.16], "Hf157": [-0.09, -1.44, -5.11], "In2": [2.35, 1.53, 4.83], "O79": [4.03, 0.92, 7.16]}}, "other_routes_in_r²SCAN": ["Its top lies 0.03 eV over the given one's, and in it O110–H251 also forms and O63–H251 doesn't change as named."], "run_times": ["r²SCAN relaxation in our DFT code (250 atoms): 114 s on 16 vCPUs (AMD EPYC).", "r²SCAN single point with a search for lower states in our DFT code, 4 runs (250 to 251 atoms): 163 to 257 s each on 32 vCPUs (AMD EPYC).", "sketches of the reaction's routes from a model of springs: 6 s on 2 vCPUs (AMD EPYC).", "searches for saddles and their ends with a learned potential, and not DFT (251 atoms): 20 s on one shared H100.", "r²SCAN single point in our DFT code, 2 runs (251 atoms): 93 s each on 16 vCPUs (AMD EPYC).", "r²SCAN relaxation of a reaction's end in our DFT code, 4 runs (251 atoms): 240 to 292 s each on 16 vCPUs (AMD EPYC).", "r²SCAN elastic band in our DFT code, 2 runs (251 atoms): 798 to 1,654 s each on 32 vCPUs (AMD EPYC, Intel Xeon).", "HSE06 relaxation in our DFT code (250 atoms): 29 s on one H200.", "HSE06 single point with a search for lower states in our DFT code, 4 runs (250 to 251 atoms): 55 to 63 s each on one H200.", "HSE06 relaxation of a reaction's end in our DFT code, 2 runs (251 atoms): 22 s each on one H200.", "HSE06 elastic band in our DFT code (251 atoms): 136 s on one H200.", "HISS single point with a search for lower states in our DFT code, 4 runs (250 to 251 atoms): 83 to 95 s each on one H200.", "r²SCAN displacements of hydrogen in our DFT code, 3 runs (251 atoms): 251 to 387 s each on 16 vCPUs (AMD EPYC)."]}